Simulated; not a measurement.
{"property": "capture of carriers at a defect's level", "host": "monoclinic HfO₂", "formula": "HfO2", "space_group": "P2_1/c", "defect": "Ta on a site of Hf next to Y on a site of Hf", "symbol": "Ta_Hf–Y_Hf", "level": "(0/-1)", "series": ["Capture at the levels of Ta_Hf–Y_Hf in monoclinic HfO₂", "Capture at the (0/-1) level of Ta_Hf in monoclinic HfO₂, alone and with a neighbouring defect", "Capture at the (0/-1) level of Y_Hf in monoclinic HfO₂, alone and with a neighbouring defect"], "method": "Every value is calculated by DFT, and not measured, in our plane-wave PAW DFT code. Each is under its method's name: the screened hybrid HSE06; DD-r²SCAN, which is r²SCAN with a share of 1/ε∞ = 0.22 of unscreened exact exchange; the middle-range hybrid HISS; or plain r²SCAN, whose gap is too narrow. The cell has 144 sites, on r²SCAN's lattice, with one mean-value k-point and smooth cutoffs centred on 510 eV (HSE06 and HISS) and 540 eV (DD-r²SCAN and r²SCAN). Each charge's start came from a search of many sites, shapes and spins in r²SCAN and HSE06, on an earlier build. HSE06 relaxed those starts. To find two states that a downhill path joins, one charge's structure is then given the other charge and relaxed. Each method relaxed both states at those spins, and followed each along the line through the minima, with closed shells kept unpolarised. Lower electronic states were searched for at both minima's structures, and not at the other points. The points take a looser SCF tolerance than the default, which moved a test's energy by under 0.2 meV. Where the carrier leaves its orbital on the defect, the difference of the two curves is extended as a straight line. Levels have Kumagai and Oba's correction (Phys. Rev. B 89, 195205), and count from that method's own band edges. The ions beyond the cell are added, as a second vibration that a point charge displaces, to the relaxation energies, Huang–Rhys factors, light, barriers and cross-sections. Cross-sections follow Alkauskas, Yan and Van de Walle (Phys. Rev. B 90, 075202), on each method's anharmonic curves. All take HSE06's electron–phonon coupling with the bands within 26 meV of the edge, uncorrected for the cell's charge, and a point charge's Sommerfeld factor at HSE06's harmonic mean mass. That analysis is by our own code. There is no spin–orbit coupling, dispersion term, vibrational entropy or narrowing of the gap by vibrations.", "lab_check": {"result": "This kind missed most of the marks that were set before it was compared with measurements. Only its levels passed. The figures are HSE06's, mostly for Si, Ge and GaN, and no gate oxide or silicon nitride was checked.", "levels": "Passed in HSE06 and DD-r²SCAN, and missed in the other two. 55 of 57 were found, and missed by 0.13 eV on average (10% of the gap), and by up to 0.67. DD-r²SCAN's missed by 0.13, HISS's by 0.18 and r²SCAN's by 0.28. Differences within a host missed by 0.14 eV, which is 90% of their mean size, though those over 0.2 eV had the right sign in 93% of pairs. The only three in oxides (Ga₂O₃ and ZnO) were all about 0.4 eV too shallow (34 to 71% of their depth). HSE06's gaps of GaN and AlN are 8% too narrow, and the other hybrids' 5 to 16% too wide. Oxides' gaps may be further off.", "relaxation_energies": "Missed. 20 were too large by 0.17 eV on average (53% of the measured mean), as an offset and not a factor, and the other hybrids' were larger still. In GaN about 0.07 eV of that comes from how the measured ones are defined. Changes within a host were good to 28%, and those over 0.1 eV had the right sign in 96% of pairs. Ten phonon energies were 37% too low, largely as they leave out the ions beyond the cell.", "light": "Missed. All 16 energies were too low, by 0.45 eV on average (17%; DD-r²SCAN's missed by 12% and HISS's by 11%) and by up to 1.3 in ZnO, though changes over 0.2 eV within a host all had the right sign. Ten widths in GaN were within 11% on average, but their order was unreliable.", "cross_sections": "Missed badly. 30 of 44 got a value. The 16 that release under three times their relaxation energy were off by a median factor of 10, and by up to 10⁵. The other 14 were off by a median factor of about 6,000, and by up to 10¹⁰ or more, nearly all too low, as were all 7 at attractive centres.", "barriers": "Missed. The cross-sections' own had a value for only 11, which missed by 0.02 eV on average, or as much as their size. Of the 16 classical barriers on the curves, 8 were under 0.1 eV, and the rest were 0.12 to 2.3 eV. So a high barrier or a small cross-section here doesn't show that the real capture is slow."}, "known_error": "A random sample, of 69 levels of 25 defects, was repeated in HSE06 in a cell about twice as large, at one k-point. In gaps over 2 eV the levels moved by 0.3% of the gap on average, the relaxation energies by 1.5% of their mean and the barriers by 5% of theirs. In narrower gaps those were 1.3%, 7% and 27%, the last mostly in a few cases. Cross-sections typically moved under twofold, but at worst by over 10⁵ (in Ge). By the later, fuller set of those repeats, about one in nine distances between the minima, and one in seven Huang–Rhys factors, moved by 10% or more. Searching 26 crossings in all coordinates changed their barriers by about 20% of their mean, and lowered 5 by over 0.1 eV. In a small cell, VASP's HSE06 repeated 172 sums of the two relaxation energies to 0.3% of their mean in the wider gaps, and to 0.5% in the narrower. In one more it ended in another electronic state, and was 55% higher. A barrier that rests on an extended curve is rough. Searching 61 defects again, with three times the random moves, found a lower state at 7 of their 183 stable charges (4%).", "definitions": "Q is the mass-weighted distance along the straight line from the higher charge's minimum (x = 0) to the lower's (x = 1). A charge's relaxation energy is its energy at the other's structure above its own minimum. Its phonon energy is from the cell's curvature along Q about that minimum, and its Huang–Rhys factor counts the phonons in its relaxation. A barrier on the curves is the least classical energy at which the two states meet, with the carrier at its band's edge. Tunnelling or a crossing off the line can make a real activation energy far lower, and a repulsive centre's field adds to it. Marcus's is (released − λ)²/4λ, for the mean relaxation energy λ, where the two are within twofold. A capture is inverted if it releases more than the final charge's relaxation energy. Light's energies are vertical ones, between the level and that band's edge. They're given where they lie in the gap and both charges keep the carrier on the defect, and don't show that it glows. A width is at half height, for a Gaussian. It takes one vibration along the line for all those in the cell, and so is narrower than they would give wherever soft and stiff ones both take part. A cross-section is for direct capture by many phonons alone, into one final structure, and is the coefficient over √(3kT/m), with the density-of-states mass. It leaves out capture through excited or hydrogen-like states, other vibrations, Auger capture and light, so a real one can be far larger. The carrier is taken to be in its band, though many oxides trap holes by themselves. A host's atom between the sites, with an empty site beside it, has sometimes just swung aside by about 1 Å, with its bonds whole. A small v is a vacancy.", "notes_with_values_in_HSE06_unless_they_name_another_method": ["In this host HSE06 traps a hole with no defect, about 0.11 eV from its band's edge. So a defect binds one only by as much as its level is deeper than that."], "band_gap_eV": {"HSE06": 5.72, "DD-r²SCAN": 6.58, "HISS": 6.58, "r²SCAN": 4.59}, "level_above_valence_band_eV": {"HSE06": 4.8, "DD-r²SCAN": 5.19, "HISS": 5.31, "r²SCAN": 4.06}, "distance_between_the_minima_u½Å": {"HSE06": 1.46, "DD-r²SCAN": 1.46, "HISS": 1.41, "r²SCAN": 1.44}, "longest_move_of_an_atom_Å": {"HSE06": 0.12, "DD-r²SCAN": 0.12, "HISS": 0.11, "r²SCAN": 0.11}, "part_of_each_relaxation_energy_from_ions_beyond_the_cell_eV": 0.28, "states": [{"charge": 0, "net_spin_μB": 0, "structure_in_HSE06": "One Y lies on a 7-fold site of Hf, with 7 O at 2.16 to 2.34 Å. One Ta lies on a 7-fold site of Hf, with 7 O at 1.93 to 2.22 Å. Those two atoms are 3.32 Å apart.", "relaxation_energy_eV": {"HSE06": 0.9, "DD-r²SCAN": 0.95, "HISS": 0.99, "r²SCAN": 0.81}, "phonon_energy_meV": {"HSE06": 50, "DD-r²SCAN": 52, "HISS": 56, "r²SCAN": 47}, "Huang_Rhys_factor": {"HSE06": 16.0, "DD-r²SCAN": 16.0, "HISS": 16.0, "r²SCAN": 15.0}}, {"charge": -1, "net_spin_μB": 1, "structure_in_HSE06": "One Y lies on a 7-fold site of Hf, with 7 O at 2.16 to 2.36 Å. One Ta lies on a 7-fold site of Hf, with 7 O at 2.00 to 2.23 Å. Those two atoms are 3.31 Å apart.", "relaxation_is_a_rough_one_from_an_extended_curve_in": "r²SCAN", "relaxation_energy_eV": {"HSE06": 0.85, "DD-r²SCAN": 0.91, "HISS": 0.96, "r²SCAN": 0.72}, "phonon_energy_meV": {"HSE06": 48, "DD-r²SCAN": 50, "HISS": 53, "r²SCAN": 44}, "Huang_Rhys_factor": {"HSE06": 15.0, "DD-r²SCAN": 16.0, "HISS": 16.0, "r²SCAN": 13.0}}], "electron_capture": {"reaction": "Ta_Hf–Y_Hf(0) + e⁻ → Ta_Hf–Y_Hf(-1)", "centre": "neutral", "energy_released_eV": {"HSE06": 0.92, "DD-r²SCAN": 1.39, "HISS": 1.26, "r²SCAN": 0.52}, "barrier_rests_on_an_extended_curve_in": "HSE06, DD-r²SCAN and r²SCAN", "barrier_on_the_curves_eV": {"HSE06": 0.0, "DD-r²SCAN": 0.07, "HISS": 0.03, "r²SCAN": 0.01}, "Marcus's_barrier_eV": {"HSE06": 0.0, "DD-r²SCAN": 0.06, "HISS": 0.02, "r²SCAN": 0.02}, "emitted_light_eV": {"HSE06": 0.07, "DD-r²SCAN": 0.48, "HISS": 0.3}, "absorbed_light_that_frees_the_carrier_eV": {"HSE06": 1.82, "DD-r²SCAN": 2.34, "HISS": 2.25, "r²SCAN": 1.33}, "doubts_on_the_cross_section": "A value over 2.7e-14 cm² passes what s-wave scattering allows at 300 K, so it only shows that the capture is very fast.", "direct_multiphonon_cross_section_at_300_K_cm²": {"HSE06": 3.7e-14, "DD-r²SCAN": 9.1e-15, "HISS": 2e-14, "r²SCAN": 2.3e-14}, "its_range_among_the_hybrids_in_decades": 0.6, "in_HSE06": {"coupling_eV_per_u½Å": 0.079, "coupling_taken_at": "Ta_Hf–Y_Hf(-1)", "Sommerfeld_factor_at_300_K": 1.0, "coefficient_at_300_K_cm³_per_s": 3.5e-07, "cross_section_cm²": {"150 K": 5.6e-14, "450 K": 2.8e-14}, "its_activation_energy_near_300_K_eV": -0.02}}, "hole_capture": {"reaction": "Ta_Hf–Y_Hf(-1) + h⁺ → Ta_Hf–Y_Hf(0)", "centre": "attractive", "energy_released_eV": {"HSE06": 4.8, "DD-r²SCAN": 5.19, "HISS": 5.31, "r²SCAN": 4.06}, "barrier_on_the_curves_eV": {"HSE06": "over 2.5", "DD-r²SCAN": "over 2.5", "HISS": "over 2.5", "r²SCAN": "over 2.5"}, "Marcus's_barrier_eV": {"HSE06": "over 2.5", "DD-r²SCAN": "over 2.5", "HISS": "over 2.5", "r²SCAN": "over 2.5"}, "emitted_light_eV": {"HSE06": 3.9, "DD-r²SCAN": 4.24, "HISS": 4.33, "r²SCAN": 3.25}, "its_width_at_0_K_eV": {"HSE06": 0.55, "DD-r²SCAN": 0.56, "HISS": 0.58, "r²SCAN": 0.52}, "absorbed_light_that_frees_the_carrier_eV": {"HSE06": 5.65, "DD-r²SCAN": 6.1, "HISS": 6.27}, "doubts_on_the_cross_section": "In HSE06 the capture releases over three times its relaxation energy, where one vibration gives far too little, and other routes usually take over. An attractive centre often captures much faster through its hydrogen-like states.", "direct_multiphonon_cross_section_at_300_K_cm²": {"HSE06": "under 1e-24", "DD-r²SCAN": "under 1e-24", "HISS": "under 1e-24", "r²SCAN": "under 1e-24"}, "in_HSE06": {"coupling_eV_per_u½Å": 0.013, "coupling_taken_at": "Ta_Hf–Y_Hf(0)", "Sommerfeld_factor_at_300_K": 15.0}}, "agreement_between_methods": {"the_level_lies": {"in the gap's upper half": "HSE06, DD-r²SCAN, HISS and r²SCAN"}, "the_lower_barrier_on_the_curves_is": {"the electron's": "HSE06, DD-r²SCAN, HISS and r²SCAN"}, "the_electron's_capture_is": {"inverted": "HSE06, DD-r²SCAN and HISS", "not inverted": "r²SCAN"}, "the_hole's_capture_is": {"inverted": "HSE06, DD-r²SCAN, HISS and r²SCAN"}, "range_of_λ_among_the_hybrids_as_percent_of_its_mean": 11}, "atoms_in_HSE06": {"orbital_that_takes_the_carrier": "By Löwdin's projections at x = 0.5 and one k-point, which can make like atoms differ, it has 68% on Ta1 (mostly d), and 2% on the half of the atoms that is furthest from the defect.", "bonds_and_near_distances_that_change_most_Å_from_0_to_-1": ["O1–Ta1 1.926 → 2.023", "Hf1–O1 2.099 → 2.007", "Hf2–O4 2.307 → 2.226", "O2–Ta1 1.949 → 2.028", "O5–Ta1 2.129 → 2.207", "O4–Ta1 2.083 → 2.155"], "columns": "atom | place at x = 0, in Å from the defect's middle | move to x = 1, in Å | moments at x = 0 and 1, in μB | Bader charges likewise", "nearest_atoms": ["Y1 | 1.22 -0.21 1.10 | -0.01 -0.01 -0.02 | 0.00 0.01 | 2.26 2.26", "Ta1 | -1.22 0.21 -1.10 | -0.03 0.00 0.03 | 0.00 0.69 | 3.10 2.68", "O1 | 0.35 -0.88 -0.94 | 0.06 -0.04 0.01 | 0.00 0.03 | -1.31 -1.34", "O2 | -0.08 1.64 -1.78 | 0.02 0.03 -0.04 | 0.00 0.03 | -1.32 -1.35", "O3 | -0.64 0.84 0.69 | -0.03 -0.02 0.04 | 0.00 0.01 | -1.33 -1.35", "O4 | -1.88 -1.23 -2.46 | 0.02 -0.05 -0.06 | 0.00 0.02 | -1.38 -1.40", "O5 | -2.83 1.27 -0.19 | -0.07 0.04 0.08 | 0.00 0.03 | -1.39 -1.40", "O6 | 0.04 -1.86 1.83 | 0.00 0.00 0.01 | 0.00 0.00 | -1.36 -1.37", "O7 | -2.33 1.20 -2.69 | -0.02 0.01 -0.01 | 0.00 0.02 | -1.39 -1.40", "O8 | -2.29 -1.33 0.09 | -0.02 -0.03 0.02 | 0.00 0.02 | -1.40 -1.40", "O9 | 1.94 1.30 2.57 | 0.00 0.00 -0.01 | 0.00 0.00 | -1.41 -1.42", "O10 | 2.81 -1.41 0.03 | 0.04 0.00 0.01 | 0.00 0.00 | -1.42 -1.42", "O11 | 2.38 1.37 -0.15 | 0.01 0.00 0.00 | 0.00 0.00 | -1.41 -1.41", "O12 | 2.41 -1.33 2.78 | 0.00 0.00 0.00 | 0.00 0.00 | -1.41 -1.42", "Hf1 | 1.66 -2.41 -1.55 | -0.02 0.02 0.01 | 0.00 0.02 | 2.77 2.75", "Hf2 | -0.79 -2.84 -3.70 | -0.01 0.01 0.00 | 0.00 0.01 | 2.77 2.77"]}, "curves_in_HSE06": {"columns": "x | Q in u½Å | the cell's energy in eV above its own minimum, of Ta_Hf–Y_Hf(0) | of Ta_Hf–Y_Hf(-1). Brackets mark a point that the curve leaves out, as one charge's electrons are changing their state there or before it, and a dash one that wasn't obtained.", "points": ["-1.93 | -2.80 | 2.614 | –", "-1.43 | -2.09 | 1.411 | –", "-0.95 | -1.39 | 0.609 | –", "-0.47 | -0.69 | 0.145 | (1.130)", "0.00 | 0.00 | 0.000 | 0.566", "0.25 | 0.36 | 0.039 | 0.322", "0.50 | 0.73 | 0.156 | 0.144", "0.75 | 1.09 | 0.348 | 0.036", "1.00 | 1.46 | 0.614 | 0.000", "1.49 | 2.17 | 1.347 | 0.141", "2.02 | 2.94 | 2.422 | 0.601", "2.55 | 3.71 | 3.830 | 1.401", "3.11 | 4.53 | 5.637 | 2.603"]}, "host_crystal": {"primitive_cell_Å": ["5.1136 0.0000 -0.0068", "0.0000 5.1816 0.0000", "-0.8647 0.0000 5.2237"], "supercell_matrix": [[-1, 2, -1], [1, 2, 1], [2, -1, -1]], "nearest_image_Å": 12.4, "means_over_directions_in_r²SCAN": {"optical_permittivity": 4.55, "static_permittivity": 17.6, "mean_longitudinal_optical_phonon_meV": 83}, "masses_of_one_band_and_valley_in_HSE06": {"electron": {"density_of_states": 1.6, "harmonic_mean": 1.3}, "hole": {"density_of_states": 3.1, "harmonic_mean": 2.7}}}, "run_times": ["HSE06 relaxation and search for lower electronic states in our DFT code, 3 runs (144 atoms): 32 to 54 s each on one H100.", "HSE06 in our DFT code: both charges' relaxations, the points of both curves, and the searches for lower electronic states (144 atoms): 261 s on one H100.", "HSE06 relaxation of the perfect supercell, and band edges in the primitive cell, in our DFT code (144 atoms): 19 s on one H200.", "HSE06 electron–phonon couplings with the band edges in our DFT code (144 atoms): 198 s on one H100.", "DD-r²SCAN in our DFT code: both charges' relaxations, the points of both curves, and the searches for lower electronic states (144 atoms): 333 s on one H100.", "DD-r²SCAN relaxation of the perfect supercell, and band edges in the primitive cell, in our DFT code (144 atoms): 17 s on one H200.", "HISS in our DFT code: both charges' relaxations, the points of both curves, and the searches for lower electronic states (144 atoms): 407 s on one H100.", "HISS relaxation of the perfect supercell, and band edges in the primitive cell, in our DFT code (144 atoms): 49 s on one H200.", "r²SCAN in our DFT code: both charges' relaxations, the points of both curves, and the searches for lower electronic states (144 atoms): 1,239 s on 32 vCPUs (Intel Xeon 6975P-C).", "r²SCAN relaxation of the perfect supercell, and band edges in the primitive cell, in our DFT code (144 atoms): 20 s on 32 vCPUs (AMD EPYC)."]}